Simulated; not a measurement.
{"formula": "Y3Ag3TeS8", "space_group": "R-3m", "property": "Bader charges", "method": {"name": "r²SCAN, with Bader's analysis of the density", "program": "our DFT code", "known_error": "In our tests on over 100 crystals, our DFT code's and VASP's mean charges of an element differed by 0.01 e in the median, and by about 0.3 e at most, in perchlorates, where our DFT code's match a calculation with all the electrons."}, "notes": ["Sites are numbered by element in the order of the structure's list, and are given only where an element's atoms differ by 0.05 e or more.", "A Bader charge is not an oxidation state: in a salt it's usually smaller, and in an alloy it also counts how the atoms share the space.", "Our own script averages the atoms' charges, and gives any maximum of the density on a bond between two like atoms of a non-metal or metalloid to those atoms.", "The values leave out spin–orbit coupling.", "The remaining notes are on the crystal's structure and ground state.", "r²SCAN puts Cu's and Ag's filled d levels too high, so such a compound's gap is typically 0.6 to 1.1 eV too narrow, and can close."], "structure": {"cell": {"a": 7.95, "c": 18.737}, "sites": [["Ag", "9d", 0.5, 0, 0.5], ["Y", "9e", 0.5, 0, 0], ["Te", "3a", 0, 0, 0], ["S", "6c", 0, 0, 0.2542], ["S", "18h", 0.1614, 0.8386, 0.0786]], "relaxed_in": "r²SCAN", "starting_structure": "a calculated one from the Alexandria database"}, "values": {"mean_charges_e": {"Ag": 0.51, "Y": 2.02, "Te": 1.31, "S": -1.11}, "charges_of_unlike_sites_e": {"S1": -1.27, "S2": -1.06}, "mean_basin_volumes_Å3": {"Ag": 19.1, "Y": 14.5, "Te": 18.9, "S": 27.6}}, "ground_state": {"method": "r²SCAN", "program": "our DFT code", "energy_above_hull_meV_per_atom": 51, "magnetic_order": "none"}, "run_times": {"this_property": ["Our DFT code, r²SCAN single point with Bader charges (15 atoms, 5×5×5 k-mesh): 22 s on 4 vCPUs (AMD EPYC)."]}}